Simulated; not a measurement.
{"formula": "Zr2ZnAl", "space_group": "P4/mmm", "property": "relaxed structure and formation energy", "method": {"name": "r²SCAN", "program": "dft", "known_error": "On alloys and other crystals with few anions or none in our tests, it missed measured formation enthalpies by 0.05 eV per atom and volumes by 1.5% on average. Its competing phases and elements may have used any of our builds. Put on one zero, their energies agreed within 0.13 meV per atom in nine of ten, but about one magnetic run in fifty ended in another state."}, "notes": ["The hull is built from a list of measured and predicted phases of these elements, in the same method. Most of those were relaxed by a learned potential and then loosely by DFT, which in a few left the potential's cell as it was.", "In our tests the cohesive energies of 22 transition metals missed by 0.4 eV per atom on average, and a compound carries its elements' errors in proportion.", "The states at the Fermi level are averaged over about 0.1 eV.", "The formation energy is relative to ω-Zr (lower in r²SCAN than its usual form), hcp Zn and fcc Al.", "Our list of phases has no other structure of this formula, so none was compared."], "structure": {"cell": {"a": 4.331, "c": 4.012}, "sites": [["Zr", "2e", 0, 0.5, 0.5], ["Zn", "1a", 0, 0, 0], ["Al", "1c", 0.5, 0.5, 0]], "relaxed_in": "r²SCAN", "before_relaxation": {"source": "a guess, made by putting other elements into a known structure and scaling its cell", "space_group": "P4/mmm", "cell": {"a": 4.187, "c": 4.341}, "sites": [["Zr", "2e", 0, 0.5, 0.5], ["Zn", "1a", 0, 0, 0], ["Al", "1c", 0.5, 0.5, 0]]}}, "values": {"formation_energy_eV_per_atom": -0.374, "energy_above_hull_meV_per_atom": 72, "cohesive_energy_eV_per_atom": 4.48, "band_gap_eV": 0.0, "states_at_fermi_level_per_eV_per_atom": 0.82, "unenhanced_sommerfeld_coefficient_mJ_per_K2_per_mol_of_atoms": 1.93, "density_g_per_cm3": 6.06, "volume_Å3_per_atom": 18.81, "magnetic_order": "none", "dimensions_of_bonding": 3, "is_polar": false, "nearest_neighbours_Å": {"Zr–Al": 2.95, "Zr–Zn": 2.95}, "neighbours": {"Zr": "4 Zn at 2.95 Å, 4 Al at 2.95 Å and 4 Zr at 3.06 Å [cuboctahedron]", "Zn": "8 Zr at 2.95 Å and 4 Al at 3.06 Å [cuboctahedron]", "Al": "8 Zr at 2.95 Å and 4 Zn at 3.06 Å [cuboctahedron]"}, "lowest_mixture_of_other_formulas": [{"formula": "Zr4Al3", "space_group": "P6/mmm", "share_of_atoms": 0.583, "formation_energy_eV_per_atom": -0.512, "structure_is_from": "the Materials Project"}, {"formula": "ZrZn2", "space_group": "Fd-3m", "share_of_atoms": 0.25, "formation_energy_eV_per_atom": -0.374, "structure_is_from": "the Materials Project"}, {"formula": "ZrZn", "space_group": "Pm-3m", "share_of_atoms": 0.167, "formation_energy_eV_per_atom": -0.322, "structure_is_from": "the Materials Project"}], "energy_above_that_mixture_meV_per_atom": 72}, "notes_on_the_results": {"notes": ["DFT reaches this structure both by itself and after a learned potential has taken the relaxation's first steps. No distortion of lower symmetry was looked for, except any that an order of spins or orbitals brings, so the crystal may be unstable against one.", "Weak moments appear on a coarse mesh of k-points, but not on the finest."]}, "run_times": {"relaxation_and_ground_state": ["The learned potential PET-MAD, first guess at the structure, which DFT may not use (4 atoms): 15 s on 4 vCPUs (AMD EPYC).", "r²SCAN single point, 15 runs: from 6 s (4 atoms, 384 k-points, light settings) to 21 s (8 atoms, 192 k-points, spin-polarised, light settings) on 4 vCPUs (Intel Xeon), summing to 3.2 min.", "r²SCAN relaxation, 4 runs (4 atoms): from 11 s (200 k-points, 2 steps) to 37 s (490 k-points, spin-polarised, 5 steps) on 4 vCPUs (Intel Xeon), summing to 99 s.", "r²SCAN relaxation, 3 runs (4 atoms, 2,662 k-points, 5 steps): from 10 s to 29 s (spin-polarised) on 16 vCPUs (Intel Xeon), summing to 61 s.", "r²SCAN single point with band energies (4 atoms, 588 k-points, bands at 270 k-points): 17 s on 4 vCPUs (Intel Xeon).", "Together these used 38 vCPU-minutes."]}}